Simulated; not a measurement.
{"material": "monolayer ZrS₂ on ZrSiS", "family": "contacts to monolayer semiconductors", "design": {"channel": "ZrS2", "contact": "ZrSiS", "face": null}, "system": "monolayer ZrS₂ on ZrSiS", "channel": "ZrS₂", "contact": "ZrSiS", "contact_structure": "ZrSiS type", "contact_face": "(001)", "method": "One unstrained sheet on a slab of the contact, relaxed in r²SCAN+rVV10 by our DFT code, with 0.1 eV of Gaussian smearing, from a structure that the learned potential PET-MAD had chosen and relaxed. The free sheet's HSE06 band edges, with spin–orbit shifts from r²SCAN in VASP, are placed by the electrostatic potential at the sheet's innermost atoms. The values are the cells' weighted mean.", "check_against_measurements": {"summary": "Against published spectra of 18 monolayers on clean conductors (such as those of Bruix et al.), hole barriers were 0.20 eV off (root mean square, and 0.64 at worst), and the change from one channel to another 0.13 eV off, while three monolayer transistors' electron barriers (Xing et al. and Liu et al.) were 0.16 to 0.63 eV under the calculated ones. The change from one contact to another is much less sure: in those spectra it was 0.23 eV off, no better than predicting no change (0.20), and in devices, mostly of thicker flakes that were calculated as one sheet, it was 0.34 eV off against 0.42, a gain that rests on one laboratory's series, with only 5 of 14 large calculated changes measured at half their size or more. One more measured contact gave no result, as its relaxation didn't settle. A later comparison, with one spectrum each of MoSSe, WSSe, PtTe₂, phosphorene, arsenene and PbI₂ (such as that of Sakano et al.), was worse: their hole barriers were 0.38 eV off (0.73 for phosphorene), and a change of channel 0.41 eV, against 0.73 for predicting none. Beyond those, only the dichalcogenides of Mo and W, PtSe₂, InSe and GaSe were compared. The other properties, the metallic compounds and most of the other contacts weren't.", "properties": {"electron barrier": {"bar": "missed, with an error of 0.23 eV in a change of contact in spectra, against 0.20 for predicting no change, though it met the bar in devices and, over all the spectra, for a change of channel", "least_change_taken_as_resolved": "0.45 eV"}, "hole barrier": {"bar": "missed, with an error of 0.23 eV in a change of contact in spectra, against 0.20 for predicting no change, though it met the bar in devices and, over all the spectra, for a change of channel", "least_change_taken_as_resolved": "0.45 eV"}}, "failed": {"a barrier's change between two contacts, against spectra": "an error in a change of 0.23 eV, against a bar of 0.40 and 0.20 for predicting no change, though it beat that against devices"}}, "limits": "This is an ideal, clean and static contact to an undoped sheet, unlike a metal that is evaporated straight onto one. The free sheet's edges are moved rigidly, which leaves out the contact's screening of the gap and the mixing of their states. Barriers read from transistors can be far lower. Only pure Fe, Co and Ni have spin, and no charge density wave is looked for, though a contact's free top layer can relax into one. The sheet can shift one thin slab's work function by up to about 0.3 eV.", "definitions": "The electron barrier is the sheet's conduction edge less the Fermi level, and the hole barrier the Fermi level less its valence edge. The spacing is between the two facing planes of atoms. The work of separation parts the two without letting either relax.", "free_sheet": {"structure": "1T", "lattice_A": [3.678, 3.678], "ionisation_energy_eV": 7.059, "electron_affinity_eV": 5.073}, "values": {"electron_barrier_eV": 0.268, "hole_barrier_eV": 1.718, "work_function_of_slab_underside_eV": 4.874, "vacuum_level_change_on_adding_sheet_eV": 0.449, "rigid_work_of_separation_J_per_m2": 0.285, "spacing_between_outer_planes_A": 3.155}, "cells": [{"contact_thickness": "2 layers", "contact_strains": [0.0374, 0.0267], "area_A2": 93.73, "weight": 1, "values": {"electron_barrier_eV": 0.268, "hole_barrier_eV": 1.718, "work_function_of_slab_underside_eV": 4.874, "vacuum_level_change_on_adding_sheet_eV": 0.449, "rigid_work_of_separation_J_per_m2": 0.285, "spacing_between_outer_planes_A": 3.155}, "largest_force_eV_per_A": 0.027, "structure_from_learned_potential": {"cell_A": [[3.678, 0.0, 0.0], [-0.0, 25.483, 0.0], [0.0, 0.0, 34.367]], "symbols": ["Zr", "S", "S", "Zr", "S", "S", "Zr", "S", "S", "Zr", "S", "S", "Zr", "S", "S", "Zr", "S", "S", "Zr", "S", "S", "Zr", "S", "S", "S", "S", "S", "S", "S", "S", "S", "Zr", "Zr", "Zr", "Zr", "Zr", "Zr", "Zr", "Si", "Si", "Si", "Si", "Si", "Si", "Si", "Si", "Si", "Si", "Si", "Si", "Si", "Si", "Zr", "Zr", "Zr", "Zr", "Zr", "Zr", "Zr", "S", "S", "S", "S", "S", "S", "S", "S", "S", "S", "S", "S", "S", "S", "Zr", "Zr", "Zr", "Zr", "Zr", "Zr", "Zr", "Si", "Si", "Si", "Si", "Si", "Si", "Si", "Si", "Si", "Si", "Si", "Si", "Si", "Si", "Zr", "Zr", "Zr", "Zr", "Zr", "Zr", "Zr", "S", "S", "S", "S", "S", "S", "S"], "positions_A": [[2.243, 18.558, 25.35], [2.242, 20.61, 26.868], [4.097, 19.695, 23.961], [4.08, 21.759, 25.507], [4.083, 23.755, 27.099], [5.913, 22.924, 24.127], [2.245, 24.935, 25.761], [2.244, 26.972, 27.306], [4.09, 26.063, 24.381], [4.082, 28.105, 25.927], [4.086, 30.227, 27.367], [5.919, 29.162, 24.477], [2.247, 31.273, 25.928], [2.244, 33.49, 27.224], [4.091, 32.256, 24.426], [4.082, 34.441, 25.727], [4.089, 36.673, 27.012], [5.917, 35.414, 24.195], [2.25, 37.622, 25.52], [2.24, 39.851, 26.794], [4.099, 38.612, 24.012], [4.079, 40.823, 25.316], [4.084, 42.951, 26.748], [5.905, 41.908, 23.845], [0.007, 21.83, 21.024], [0.004, 18.195, 21.002], [-0.002, 14.56, 21.001], [0.01, 10.927, 21.038], [-0.007, 7.286, 21.039], [0.01, 3.638, 21.058], [-0.007, -0.011, 21.034], [1.842, 20.019, 20.129], [1.843, 16.381, 20.151], [1.842, 12.74, 20.132], [1.842, 9.106, 20.152], [1.841, 5.458, 20.146], [1.841, 1.821, 20.145], [1.841, 23.657, 20.151], [0.001, 20.022, 17.991], [0.0, 16.381, 17.996], [0.001, 12.74, 17.993], [-0.0, 9.101, 18.002], [0.0, 5.46, 18.001], [0.0, 1.82, 18.001], [-0.0, 23.662, 18.0], [1.838, 21.843, 17.994], [1.838, 18.198, 17.992], [1.837, 14.562, 17.993], [1.838, 10.919, 17.996], [1.837, 7.281, 18.0], [1.838, 3.64, 17.999], [1.837, -0.001, 17.999], [0.0, 21.842, 15.848], [0.0, 18.202, 15.848], [0.0, 14.562, 15.848], [0.0, 10.921, 15.848], [0.0, 7.281, 15.848], [0.0, 3.64, 15.848], [0.0, 0.0, 15.848], [1.839, 20.022, 14.997], [1.839, 16.382, 14.997], [1.839, 12.741, 14.997], [1.839, 9.101, 14.997], [1.839, 5.461, 14.997], [1.839, 1.82, 14.997], [1.839, 23.663, 14.997], [0.0, 21.842, 13.052], [0.0, 18.202, 13.052], [0.0, 14.562, 13.052], [0.0, 10.921, 13.052], [0.0, 7.281, 13.052], [0.0, 3.64, 13.052], [0.0, 0.0, 13.052], [1.839, 20.022, 12.203], [1.839, 16.382, 12.203], [1.839, 12.741, 12.203], [1.839, 9.101, 12.203], [1.839, 5.461, 12.203], [1.839, 1.82, 12.203], [1.839, 23.663, 12.203], [0.0, 20.022, 10.052], [0.0, 16.382, 10.052], [0.0, 12.741, 10.052], [0.0, 9.101, 10.052], [0.0, 5.461, 10.052], [0.0, 1.82, 10.052], [0.0, 23.663, 10.052], [1.839, 21.842, 10.052], [1.839, 18.202, 10.052], [1.839, 14.562, 10.052], [1.839, 10.921, 10.052], [1.839, 7.281, 10.052], [1.839, 3.64, 10.052], [1.839, 0.0, 10.052], [0.0, 21.842, 7.904], [0.0, 18.202, 7.904], [0.0, 14.562, 7.904], [0.0, 10.921, 7.904], [0.0, 7.281, 7.904], [0.0, 3.64, 7.904], [0.0, 0.0, 7.904], [1.839, 20.022, 7.0], [1.839, 16.382, 7.0], [1.839, 12.741, 7.0], [1.839, 9.101, 7.0], [1.839, 5.461, 7.0], [1.839, 1.82, 7.0], [1.839, 23.663, 7.0]]}, "structure_after_dft": {"cell_A": [[3.678, 0.0, 0.0], [-0.0, 25.483, 0.0], [0.0, 0.0, 34.367]], "symbols": ["Zr", "S", "S", "Zr", "S", "S", "Zr", "S", "S", "Zr", "S", "S", "Zr", "S", "S", "Zr", "S", "S", "Zr", "S", "S", "Zr", "S", "S", "S", "S", "S", "S", "S", "S", "S", "Zr", "Zr", "Zr", "Zr", "Zr", "Zr", "Zr", "Si", "Si", "Si", "Si", "Si", "Si", "Si", "Si", "Si", "Si", "Si", "Si", "Si", "Si", "Zr", "Zr", "Zr", "Zr", "Zr", "Zr", "Zr", "S", "S", "S", "S", "S", "S", "S", "S", "S", "S", "S", "S", "S", "S", "Zr", "Zr", "Zr", "Zr", "Zr", "Zr", "Zr", "Si", "Si", "Si", "Si", "Si", "Si", "Si", "Si", "Si", "Si", "Si", "Si", "Si", "Si", "Zr", "Zr", "Zr", "Zr", "Zr", "Zr", "Zr", "S", "S", "S", "S", "S", "S", "S"], "positions_A": [[2.241, 18.565, 25.372], [2.246, 20.614, 26.9], [4.095, 19.698, 23.988], [4.087, 21.763, 25.523], [4.084, 23.761, 27.126], [5.916, 22.928, 24.148], [2.245, 24.938, 25.773], [2.247, 26.983, 27.319], [4.09, 26.061, 24.388], [4.085, 28.11, 25.923], [4.087, 30.226, 27.371], [5.922, 29.164, 24.472], [2.248, 31.283, 25.92], [2.246, 33.479, 27.236], [4.089, 32.26, 24.424], [4.083, 34.454, 25.731], [4.088, 36.662, 27.036], [5.919, 35.419, 24.208], [2.248, 37.635, 25.535], [2.241, 39.85, 26.809], [4.093, 38.604, 24.03], [4.081, 40.832, 25.312], [4.083, 42.939, 26.772], [5.906, 41.918, 23.858], [0.006, 21.832, 21.035], [0.001, 18.2, 21.009], [-0.004, 14.57, 21.01], [0.009, 10.936, 21.044], [-0.01, 7.292, 21.042], [0.01, 3.64, 21.063], [-0.009, -0.011, 21.039], [1.842, 20.021, 20.133], [1.838, 16.384, 20.145], [1.841, 12.744, 20.134], [1.839, 9.108, 20.144], [1.84, 5.46, 20.141], [1.84, 1.82, 20.142], [1.838, 23.656, 20.144], [0.001, 20.022, 17.992], [-0.0, 16.382, 17.995], [0.001, 12.742, 17.994], [-0.0, 9.103, 18.001], [0.0, 5.461, 18.002], [0.0, 1.82, 18.001], [-0.0, 23.662, 18.0], [1.84, 21.843, 17.992], [1.839, 18.201, 17.99], [1.839, 14.564, 17.991], [1.84, 10.922, 17.994], [1.838, 7.283, 17.998], [1.84, 3.641, 17.999], [1.838, -0.001, 17.997], [0.0, 21.842, 15.828], [0.0, 18.202, 15.828], [0.0, 14.562, 15.828], [0.0, 10.921, 15.828], [0.0, 7.281, 15.828], [0.0, 3.64, 15.828], [0.0, 0.0, 15.828], [1.839, 20.022, 14.994], [1.839, 16.382, 14.994], [1.839, 12.741, 14.994], [1.839, 9.101, 14.994], [1.839, 5.461, 14.994], [1.839, 1.82, 14.994], [1.839, 23.663, 14.994], [0.0, 21.842, 13.05], [0.0, 18.202, 13.05], [0.0, 14.562, 13.05], [0.0, 10.921, 13.05], [0.0, 7.281, 13.05], [0.0, 3.64, 13.05], [0.0, 0.0, 13.05], [1.839, 20.022, 12.218], [1.839, 16.382, 12.218], [1.839, 12.741, 12.218], [1.839, 9.101, 12.218], [1.839, 5.461, 12.218], [1.839, 1.82, 12.218], [1.839, 23.663, 12.218], [0.0, 20.022, 10.048], [0.0, 16.382, 10.048], [0.0, 12.741, 10.048], [0.0, 9.101, 10.048], [0.0, 5.461, 10.048], [0.0, 1.82, 10.048], [0.0, 23.663, 10.048], [1.839, 21.842, 10.048], [1.839, 18.202, 10.048], [1.839, 14.562, 10.048], [1.839, 10.921, 10.048], [1.839, 7.281, 10.048], [1.839, 3.64, 10.048], [1.839, 0.0, 10.048], [0.0, 21.842, 7.911], [0.0, 18.202, 7.911], [0.0, 14.562, 7.911], [0.0, 10.921, 7.911], [0.0, 7.281, 7.911], [0.0, 3.64, 7.911], [0.0, 0.0, 7.911], [1.839, 20.022, 6.981], [1.839, 16.382, 6.981], [1.839, 12.741, 6.981], [1.839, 9.101, 6.981], [1.839, 5.461, 6.981], [1.839, 1.82, 6.981], [1.839, 23.663, 6.981]]}}], "notes_on_the_results": {"notes": ["the atoms of the sheet's lowest plane lie from 2.82 to 3.44 Å over the contact's top plane, and the barriers are means over places that differ by up to 0.08 eV", "in the slab's own method the sheet's conduction edge lies at +0.08 eV from the Fermi level, so with 0.1 eV of smearing electrons enter that band and hold the Fermi level there; the electron barrier uses HSE06's edge with its spin–orbit shift, which lies at +0.19 eV from that one"]}, "run_times": ["starting structure from the learned potential PET-MAD (108 atoms): 60 s on 16 vCPUs (AMD EPYC).", "r²SCAN+rVV10 relaxation in our DFT code (108 atoms): 185 s on 60 vCPUs (AMD EPYC).", "r²SCAN+rVV10 single point in our DFT code (108 atoms): 122 s on 60 vCPUs (AMD EPYC).", "r²SCAN+rVV10 single points on the whole and its two parts in our DFT code (108 atoms): 572 s on 60 vCPUs (Intel Xeon)."]}